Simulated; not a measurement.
{"formula": "Ba5Ho8Zn4O21", "space_group": "I4/m", "property": "band gap under pressure", "method": {"name": "r²SCAN, from cells of slightly less and more volume with the shape and atoms relaxed, at 0 K", "program": "our DFT code", "known_error": "In our tests of r²SCAN on nine mostly stiff crystals without moments, the gap's dE/d ln V was on average 1.0 eV from the measured one and its dE/dP 7 meV per GPa, though a soft crystal's error per GPa can be many times that; none of those tests used our PAW files with 4f in the core."}, "notes": ["With 4f held in the core, the band edges are those of the other electrons, and the real crystal may have a 4f level between them.", "The remaining notes are on the crystal's structure and ground state.", "Ho is calculated as trivalent, with its 4f electrons held in the core, so their moment and levels are left out. Its PAW file is pslibrary's, regenerated with an added f projector that was set by agreement with VASP.", "The gap in r²SCAN is usually too narrow, but the 4f levels that are left out, above all Pr's and Tb's, can really lie inside a wide gap, and make the real one narrower still."], "caution": "Some of these results are doubtful; see the notes after them.", "values": {"gap_slope_with_pressure_meV_per_GPa": 0.4, "gap_slope_with_log_volume_eV": -0.06, "least_direct_gap_slope_with_log_volume_eV": -0.2, "hydrostatic_bulk_modulus_GPa": 135}, "structure": {"cell": {"a": 13.69, "c": 5.68}, "sites": [["Ba", "2a", 0, 0, 0], ["Ba", "8h", 0.1395, 0.4645, 0], ["Ho", "8h", 0.1679, 0.7526, 0], ["Ho", "8h", 0.3574, 0.5881, 0], ["Zn", "8h", 0.0405, 0.2503, 0], ["O", "2b", 0, 0, 0.5], ["O", "8h", 0.0378, 0.629, 0], ["O", "16i", 0.0479, 0.8223, 0.2497], ["O", "16i", 0.1478, 0.2579, 0.2474]], "relaxed_in": "r²SCAN", "starting_structure": "a measured one from the Crystallography Open Database"}, "ground_state": {"method": "r²SCAN", "program": "our DFT code", "energy_above_hull_meV_per_atom": 0, "band_gap_eV": 3.87, "magnetic_order_without_4f_moments": "none"}, "notes_on_the_results": {"notes": ["With 2% less and more volume (steps of 0.02 in ln V), and the shape and atoms relaxed, the pressure changes by +2.83 and −2.59 GPa, which is a bulk modulus of 135 GPa. Each 1% of volume changes a by 0.36% and c by 0.28%.", "The r²SCAN gap changes by 0 meV when squeezed and by −3 meV when stretched, so dE/d ln V is −0.06 eV and dE/dP is 0.4 meV per GPa. The two sides differ, so that slope is rough.", "The least direct gap changes by +3 meV when squeezed and by −5 meV when stretched, so its dE/d ln V is −0.20 eV and its dE/dP is 1.5 meV per GPa.", "A slope of under 1 eV in the volume is within the method's error, so even its sign is unsure."]}, "run_times": {"this_property": ["Our DFT code, r²SCAN relaxation in a fixed cell, 5 runs (38 atoms, 81 k-points): from 22 s (2 steps) to 38 s (5 steps) on 16 vCPUs (AMD EPYC), summing to 2.4 min.", "Our DFT code, r²SCAN single point with band energies, 3 runs (38 atoms, 24 k-points, bands at 36 k-points): 23 to 25 s each on 16 vCPUs (AMD EPYC), summing to 72 s.", "Together these used 58 vCPU-minutes."]}}